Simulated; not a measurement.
{"formula": "ThTi2O6", "space_group": "C2/m", "property": "lattice thermal conductivity", "of": {"temperature_K": 300}, "method": {"name": "the phonons' Boltzmann equation with three-phonon, four-phonon and isotope scattering, and wave-like tunnelling between branches, on forces from r²SCAN", "program": "The DFT code, phono3py 4.13 and FourPhonon 1.3, with our own scripts for the force constants", "known_error": "In our test of r²SCAN near 300 K on 7 crystals with such strongly damped phonons, it was typically a factor of 1.4 from the measured value, and mostly too low."}, "notes": ["The conductivity is a mean over directions, for the perfect lattice as it is at 0 K, whether or not that survives to this temperature.", "The force constants were fitted to the forces in 158 randomly displaced supercells, with Born charges found by perturbation theory with r²SCAN.", "The strongest bonds set the cubic forces' share, which says little of a loosely held atom.", "The carriers' medians are weighted by the heat that each mode carries, and that of the free path needn't be the product of the other two. These medians follow whichever modes still carry the heat, so more scattering can raise them.", "Branches are counted from the lowest at each wavevector.", "The phonons' mesh has 1,050 wavevectors, and a listed mode's share of the heat is that of all its equivalent wavevectors together. The modes nearest Γ also stand for the longer waves that the mesh misses, so their shares, and those of the lowest frequencies, depend on the mesh. The four-phonon rates are sampled at random, so the lifetime and share of a mode that is scattered mostly that way can be far off.", "Tunnelling between branches is in the conductivity, and is left out of the shares of the heat and of the medians.", "An element's sites are numbered in the order in which the structure lists them.", "Wavevectors q are in the reciprocal axes of the conventional cell.", "The vibrations are calculated without spin–orbit coupling, which can shift them with such heavy atoms.", "The remaining notes are on the crystal's structure and ground state.", "In a wide-gap oxide of Ti, V, Nb, Ta, Mo or W, the gap in r²SCAN is typically 0 to 15% below the measured edge of absorption, by our tests."], "caution": "Some of these results are doubtful; see the notes after them.", "structure": {"cell": {"a": 9.852, "b": 3.823, "c": 7.05, "beta": 119.07}, "sites": [["Th", "2a", 0, 0, 0], ["Ti", "4i", 0.1765, 0, 0.6062], ["O", "4i", 0.0237, 0, 0.6879], ["O", "4i", 0.2791, 0, 0.4056], ["O", "4i", 0.3439, 0, 0.8899]], "relaxed_in": "r²SCAN", "starting_structure": "a measured one from the Crystallography Open Database"}, "values": {"conductivity_W_per_m_K": 3.9, "conductivity_by_axis_W_per_m_K": {"a": 3.4, "b": 4.8, "c": 3.2}, "principal_conductivities_W_per_m_K": [3.1, 4.0, 4.8], "isotopically_pure_conductivity_W_per_m_K": 3.9, "conductivity_in_100_nm_grains_W_per_m_K": 2.6, "conductivity_by_axis_within_one_100_nm_grain_W_per_m_K": {"a": 2.2, "b": 3.7, "c": 2.0}, "frequency_below_which_heat_is_carried_in_100_nm_grains_cm-1": {"50%": 116, "90%": 408}, "percent_of_heat_by_the_lowest_three_branches_in_100_nm_grains": 52, "lattice_thermal_diffusivity_mm2_per_s": 1.6, "isochoric_heat_capacity_MJ_per_m3_K": 2.45, "heat_carriers": {"median_free_path_nm": 25, "median_speed_km_per_s": 2.9, "median_lifetime_ps": 9.7, "percent_of_heat_capacity_that_carries_half_the_heat": 0.36}, "frequency_below_which_heat_is_carried_cm-1": {"50%": 46, "90%": 341}, "percent_of_heat_by_frequency_cm-1": {"0 to 50": 52, "50 to 100": 14, "100 to 150": 8, "150 to 200": 6, "200 to 250": 4, "250 to 300": 3, "300 to 350": 3, "350 to 400": 3, "400 to 450": 2, "over 450": 5}, "percent_of_heat_by_branch": {"1": 30, "2": 30, "3": 10, "4": 2, "5": 2, "6": 3, "7 to 27": 23}, "modes_that_carry_the_most_heat": [{"branch": 1, "at": "q = (0, 1/15, 0)", "equivalent_wavevectors": 2, "frequency_cm-1": 15, "speed_km_per_s": 2.6, "lifetime_ps": 320, "percent_of_heat": 6.7}, {"branch": 2, "at": "q = (0, 0, 1/7)", "equivalent_wavevectors": 2, "frequency_cm-1": 30, "speed_km_per_s": 3.8, "lifetime_ps": 120, "percent_of_heat": 6.7}, {"branch": 2, "at": "q = (1/5, 0, 0)", "equivalent_wavevectors": 2, "frequency_cm-1": 27, "speed_km_per_s": 3.6, "lifetime_ps": 110, "percent_of_heat": 5.9}, {"branch": 1, "at": "q = (1/5, 0, −1/7)", "equivalent_wavevectors": 2, "frequency_cm-1": 20, "speed_km_per_s": 2.6, "lifetime_ps": 200, "percent_of_heat": 5.1}, {"branch": 2, "at": "q = (1/5, 0, −1/7)", "equivalent_wavevectors": 2, "frequency_cm-1": 27, "speed_km_per_s": 4.0, "lifetime_ps": 58, "percent_of_heat": 3.8}, {"branch": 1, "at": "q = (0, 0, 1/7)", "equivalent_wavevectors": 2, "frequency_cm-1": 28, "speed_km_per_s": 4.4, "lifetime_ps": 39, "percent_of_heat": 2.9}, {"branch": 1, "at": "q = (1/5, 1/15, −1/7)", "equivalent_wavevectors": 4, "frequency_cm-1": 33, "speed_km_per_s": 3.2, "lifetime_ps": 30, "percent_of_heat": 1.9}, {"branch": 1, "at": "q = (1/5, 1/15, 0)", "equivalent_wavevectors": 4, "frequency_cm-1": 26, "speed_km_per_s": 2.8, "lifetime_ps": 32, "percent_of_heat": 1.6}], "heat_capacity_weighted_anharmonic_linewidth_percent_of_frequency": 6.5, "cubic_forces_at_classical_thermal_displacements_percent_of_harmonic": 14, "four_phonon_percent_of_heat_carrying_phonons_scattering": 16, "tunnelling_percent_of_conductivity": 14}, "ground_state": {"method": "r²SCAN", "program": "dft", "energy_above_hull_meV_per_atom": 0, "magnetic_order": "none"}, "notes_on_the_results": {"notes": ["The direction of the lowest principal value lies 25° from c.", "The conductivity would be 25% higher without four-phonon scattering, and unchanged in the relaxation-time approximation.", "Our own correction for the longest sound waves, which phono3py's mesh samples poorly, gives 15% of the conductivity.", "The grains' walls are taken to scatter every phonon. The conductivity in grains includes 0.56 W/(m K) of tunnelling, which was calculated again with the walls' scattering added to the modes' widths. The values by axis within one grain include tunnelling.", "Tunnelling isn't calculated again for the mean values without four-phonon scattering and with one isotope of each element, but is held at 0.55 W/(m K).", "By the fitted force constants, the lowest optical mode at Γ is 115 cm⁻¹, with 45% of its kinetic energy on O (28% on O2), 37% on Th and 18% on Ti; and the lowest mode of the waves that double the cell, at q = (1/2, 1/2, 0), is 24 cm⁻¹, with 85% of its kinetic energy on Th and 13% on O. Under 40 cm⁻¹ the fit can be off by tens of cm⁻¹, and can hide a weak instability. A mode can be low because its atoms are heavy, so these shares needn't show which atom is held most loosely.", "At 300 K its phonons are strongly damped. Heat then also shifts their frequencies, which is left out, and can change the value by a third or more.", "A separate calculation of its harmonic spectrum, by frozen waves, found no imaginary mode at its own wavevectors."]}, "run_times": {"this_property": ["Drawing of randomly displaced supercells: 2 s on 4 vCPUs (AMD EPYC).", "r²SCAN single point, 158 runs: from 9 s (27 atoms, 2×2×2 k-mesh) to 27 s (45 atoms, 2×2×2 k-mesh) on 4 vCPUs (AMD EPYC), summing to 46 min.", "r²SCAN single point, 4 runs (45 atoms, 12 k-points): 9 to 11 s each on 16 vCPUs (AMD EPYC), summing to 40 s.", "r²SCAN DFPT permittivity and Born charges with their ground state (9 atoms, 100 k-points, further k-points of its own for the field's response): 11 s on 16 vCPUs (AMD EPYC).", "phono3py and FourPhonon, phonon Boltzmann transport with three-phonon scattering and randomly sampled four-phonon processes, after a fit of force constants to given forces (9 atoms, 1,050 three-phonon q-points): 6.4 min on 16 vCPUs (AMD EPYC).", "Together these used 5.0 vCPU-hours."]}}